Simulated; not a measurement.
{"formula": "Sr4Al6O12(SO4)", "space_group": "I-43m", "property": "piezoelectric response", "method": {"name": "r²SCAN, from the Berry phases and stresses of strained cells, the Born charges and the vibrations at Γ, at 0 K", "program": "dft", "known_error": "In our tests of r²SCAN on three crystals like wurtzite, d₃₃ was 2 to 20% from the measured one, and a soft crystal's coefficients, or those whose electrons' and atoms' parts largely cancel, can be much further off."}, "notes": ["The remaining notes are on the crystal's structure and ground state.", "The gap in r²SCAN is typically 20 to 30% too narrow, by our tests."], "caution": "Some of these results are doubtful; see the notes after them.", "values": {"largest_longitudinal_e_C_per_m2": null, "largest_longitudinal_d_pC_per_N": null, "largest_shear_d_pC_per_N": null, "size_of_hydrostatic_d_pC_per_N": null, "largest_longitudinal_g_mV_m_per_N": null, "largest_thickness_coupling_k2_percent": null, "largest_shear_thickness_coupling_k2_percent": null, "largest_clamped_film_e31f_C_per_m2": null, "largest_harvesting_figure_GPa": null, "e_C_per_m2": null, "d_pC_per_N": null}, "structure": {"cell": {"a": 9.494}, "sites": [["Sr", "8c", 0.2374, 0.2374, 0.2374], ["Al", "12d", 0.25, 0.5, 0], ["S", "2a", 0, 0, 0], ["O", "8c", 0.0899, 0.0899, 0.0899], ["O", "24g", 0.1588, 0.1588, 0.4902]], "relaxed_in": "r²SCAN", "starting_structure": "a calculated one from the Open Quantum Materials Database"}, "ground_state": {"method": "r²SCAN", "program": "dft", "energy_above_hull_meV_per_atom": 9, "magnetic_order": "none"}, "notes_on_the_results": {"notes": ["No reliable coefficients were found. A vibration at Γ is imaginary, at 53i cm⁻¹, so in r²SCAN the crystal would distort, unless zero-point motion or heat holds it. The response to a strain is given only at a minimum. That vibration's kinetic energy is 97% O. Moving the atoms along the vibration at 53i cm⁻¹ would lower the space group to I-4, R3 or Cm, or further, depending on how its components are combined.", "The remaining notes are on the crystal's structure and ground state.", "The crystal lies 9 meV per atom above another structure of this formula, in space group Aem2."]}, "run_times": {"this_property": ["r²SCAN DFPT Γ-point phonons, permittivity and Born charges with their ground state (27 atoms, 3×3×3 k-mesh, further k-points of its own for the field's response): 63 s on 16 vCPUs (AMD EPYC)."]}}